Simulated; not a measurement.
{"material": "amorphous Zn₀.₆Hf₀.₄O₁.₄ on GaN", "family": "amorphous insulators on GaN and silicon carbide", "design": {"channel": "GaN", "host": "Zn", "guest": "Hf", "share": 0.4, "nitrogen": 0}, "what": "one periodic stack of amorphous Zn₀.₆Hf₀.₄O₁.₄ and GaN(0001), with two interfaces", "formula": "Ga120Hf20Zn30H18N120O79", "method": "Quenched from the melt with the learned potential PET-MAD, and partly relaxed in r²SCAN with the channel's inner planes held. The barriers use this stack's line-up, HSE06 edges for the channel, and dielectric-dependent PBE0 edges for the vibrating glass. The channel is two mirrored halves, whose backs are capped with hydrogen and face each other across a gap.", "check_against_measurements": {"summary": "Barriers for holes were compared with 18 photoemission values from three groups, mostly of simple oxides on GaN. A change of insulator within one group's values was 0.63 eV off, against 1.03 eV for predicting no change, but among the metal oxides alone it was hardly better than predicting no change. Barriers for electrons failed the same check (1.6 eV off, no better than no change), and oxynitrides, the interface's own dipole and the other properties are unchecked.", "properties": {"barrier for holes": {"bar": "missed, with an error in a change of 0.63 eV, where 0.5 was allowed and predicting no change gives 1.03", "least_change_taken_as_resolved": "0.65 eV"}}, "failed": {"barrier for electrons": "an error in a change of 1.63 eV, against a bar of 0.50 and 1.60 for predicting no change"}}, "known_limit": "Against 12 measured cases on GaN and SiC, ten of this method's conduction edges were within about 0.8 eV, as often high as low. MgO's was about 3 eV too low, and that of an oxide of Al and Ti 1.5 eV too high. So a change in the barrier for electrons between insulators was no better than predicting none.", "caveats": ["By our own rule, a cell is partly crystallised if its cations' strongest Bragg peak is over half a perfect crystal's. Glassy ones have 0.15 to 0.4 of it, and some lie between.", "The hybrid's gaps of these glasses can miss those of real films by about 2 eV either way. Silica's is 9.9 eV against a measured 8.9 (Afanas'ev and Stesmans, 2000), and MgO's barriers on GaN are 2.3 eV for holes and 0.1 for electrons, against a measured 1.2 and 2.8 (Supardan and colleagues, 2019)."], "against_photoemission": "This very pair wasn't compared. In the check's ZnO on GaN, the barrier for holes is 0.71 eV below one group's measured value. This design may miss by another amount.", "quench_ps": 14.4, "partly_crystallised": false, "strongest_bragg_peak_of_the_cations": 0.335, "barriers_ev": {"electrons": 0.437, "holes": 1.026}, "r2scan_gap_at_one_k_point_ev": 2.409, "largest_force_left_ev_angstrom": 0.059, "structure_from_learned_potential": {"lattice_angstrom": [[9.567, 5.524, 0.0], [-9.567, 5.524, 0.0], [0.0, 0.0, 45.949]], "sites_fractional": [["Ga", 0.9985, 0.5022, 0.6099], ["Ga", 0.1643, 0.8354, 0.609], ["Ga", 0.9971, 0.9983, 0.6091], ["Ga", 0.1644, 0.3341, 0.6127], ["Ga", 0.3326, 0.6728, 0.6102], ["Ga", 0.3285, 0.1681, 0.6101], ["Ga", 0.4996, 0.5035, 0.6086], ["Ga", 0.6667, 0.8344, 0.6084], ["Ga", 0.5015, 0.0008, 0.6108], ["Ga", 0.66, 0.332, 0.6108], ["Ga", 0.8299, 0.6646, 0.6106], ["Ga", 0.8377, 0.1735, 0.611], ["N", 0.1643, 0.6686, 0.5962], ["N", 0.3339, 0.0029, 0.5968], ["N", 0.1629, 0.1689, 0.5969], ["N", 0.3297, 0.5014, 0.5974], ["N", 0.5004, 0.8353, 0.5959], ["N", 0.4951, 0.3338, 0.5961], ["N", 0.6668, 0.6681, 0.5955], ["N", 0.8324, 0.004, 0.5964], ["N", 0.6682, 0.1687, 0.5974], ["N", 0.8299, 0.4981, 0.5968], ["N", 0.9957, 0.8307, 0.5959], ["N", 0.0031, 0.3383, 0.5966], ["Ga", 0.1663, 0.6667, 0.5539], ["Ga", 0.3338, 0.0006, 0.5542], ["Ga", 0.1665, 0.1677, 0.5543], ["Ga", 0.3321, 0.4998, 0.5545], ["Ga", 0.4999, 0.8336, 0.5538], ["Ga", 0.4995, 0.3332, 0.5539], ["Ga", 0.6671, 0.6669, 0.5535], ["Ga", 0.8333, 0.001, 0.554], ["Ga", 0.6672, 0.167, 0.5546], ["Ga", 0.8329, 0.4997, 0.5543], ["Ga", 0.9992, 0.8326, 0.5538], ["Ga", 0.0008, 0.3339, 0.5543], ["N", 0.0, 0.5, 0.5402], ["N", 0.1667, 0.8333, 0.5402], ["N", 0.0, 0.0, 0.5402], ["N", 0.1667, 0.3333, 0.5402], ["N", 0.3333, 0.6667, 0.5402], ["N", 0.3333, 0.1667, 0.5402], ["N", 0.5, 0.5, 0.5402], ["N", 0.6667, 0.8333, 0.5402], ["N", 0.5, 0.0, 0.5402], ["N", 0.6667, 0.3333, 0.5402], ["N", 0.8333, 0.6667, 0.5402], ["N", 0.8333, 0.1667, 0.5402], ["Ga", 0.0, 0.5, 0.4976], ["Ga", 0.1667, 0.8333, 0.4976], ["Ga", 0.0, 0.0, 0.4976], ["Ga", 0.1667, 0.3333, 0.4976], ["Ga", 0.3333, 0.6667, 0.4976], ["Ga", 0.3333, 0.1667, 0.4976], ["Ga", 0.5, 0.5, 0.4976], ["Ga", 0.6667, 0.8333, 0.4976], ["Ga", 0.5, 0.0, 0.4976], ["Ga", 0.6667, 0.3333, 0.4976], ["Ga", 0.8333, 0.6667, 0.4976], ["Ga", 0.8333, 0.1667, 0.4976], ["N", 0.1667, 0.6667, 0.4837], ["N", 0.3333, 1.0, 0.4837], ["N", 0.1667, 0.1667, 0.4837], ["N", 0.3333, 0.5, 0.4837], ["N", 0.5, 0.8333, 0.4837], ["N", 0.5, 0.3333, 0.4837], ["N", 0.6667, 0.6667, 0.4837], ["N", 0.8333, 1.0, 0.4837], ["N", 0.6667, 0.1667, 0.4837], ["N", 0.8333, 0.5, 0.4837], ["N", 0.0, 0.8333, 0.4837], ["N", 1.0, 0.3333, 0.4837], ["Ga", 0.1667, 0.6667, 0.4411], ["Ga", 0.3333, 1.0, 0.4411], ["Ga", 0.1667, 0.1667, 0.4411], ["Ga", 0.3333, 0.5, 0.4411], ["Ga", 0.5, 0.8333, 0.4411], ["Ga", 0.5, 0.3333, 0.4411], ["Ga", 0.6667, 0.6667, 0.4411], ["Ga", 0.8333, 1.0, 0.4411], ["Ga", 0.6667, 0.1667, 0.4411], ["Ga", 0.8333, 0.5, 0.4411], ["Ga", 0.0, 0.8333, 0.4411], ["Ga", 1.0, 0.3333, 0.4411], ["N", 0.0, 0.5, 0.4271], ["N", 0.1667, 0.8333, 0.4271], ["N", 0.0, 0.0, 0.4271], ["N", 0.1667, 0.3333, 0.4271], ["N", 0.3333, 0.6667, 0.4271], ["N", 0.3333, 0.1667, 0.4271], ["N", 0.5, 0.5, 0.4271], ["N", 0.6667, 0.8333, 0.4271], ["N", 0.5, 0.0, 0.4271], ["N", 0.6667, 0.3333, 0.4271], ["N", 0.8333, 0.6667, 0.4271], ["N", 0.8333, 0.1667, 0.4271], ["Ga", 0.0, 0.5, 0.3845], ["Ga", 0.1667, 0.8333, 0.3845], ["Ga", 0.0, 0.0, 0.3845], ["Ga", 0.1667, 0.3333, 0.3845], ["Ga", 0.3333, 0.6667, 0.3845], ["Ga", 0.3333, 0.1667, 0.3845], ["Ga", 0.5, 0.5, 0.3845], ["Ga", 0.6667, 0.8333, 0.3845], ["Ga", 0.5, 0.0, 0.3845], ["Ga", 0.6667, 0.3333, 0.3845], ["Ga", 0.8333, 0.6667, 0.3845], ["Ga", 0.8333, 0.1667, 0.3845], ["N", 0.1667, 0.6667, 0.3706], ["N", 0.3333, 1.0, 0.3706], ["N", 0.1667, 0.1667, 0.3706], ["N", 0.3333, 0.5, 0.3706], ["N", 0.5, 0.8333, 0.3706], ["N", 0.5, 0.3333, 0.3706], ["N", 0.6667, 0.6667, 0.3706], ["N", 0.8333, 1.0, 0.3706], ["N", 0.6667, 0.1667, 0.3706], ["N", 0.8333, 0.5, 0.3706], ["N", 0.0, 0.8333, 0.3706], ["N", 1.0, 0.3333, 0.3706], ["H", 0.3333, 1.0, 0.3484], ["H", 0.1667, 0.1667, 0.3484], ["H", 0.3333, 0.5, 0.3484], ["H", 0.5, 0.8333, 0.3484], ["H", 0.6667, 0.6667, 0.3484], ["H", 0.6667, 0.1667, 0.3484], ["H", 0.8333, 0.5, 0.3484], ["H", 0.0, 0.8333, 0.3484], ["H", 1.0, 0.3333, 0.3484], ["Ga", 0.9963, 0.4927, 0.0011], ["Ga", 0.1648, 0.8292, 0.0025], ["Ga", 0.999, 0.9955, 0.9999], ["Ga", 0.1679, 0.3287, 0.9988], ["Ga", 0.3329, 0.6656, 0.0028], ["Ga", 0.3318, 0.1588, 0.0007], ["Ga", 0.5026, 0.4962, 0.9991], ["Ga", 0.6673, 0.8303, 0.0017], ["Ga", 0.5001, 0.9992, 0.0023], ["Ga", 0.6675, 0.3303, 0.9987], ["Ga", 0.8333, 0.6658, 0.9991], ["Ga", 0.8361, 0.1639, 0.9987], ["N", 0.1631, 0.661, 0.0148], ["N", 0.3319, 0.9955, 0.0154], ["N", 0.1667, 0.1626, 0.0136], ["N", 0.3343, 0.4966, 0.0134], ["N", 0.4998, 0.832, 0.0152], ["N", 0.4999, 0.3275, 0.0131], ["N", 0.6649, 0.6617, 0.0144], ["N", 0.8356, 0.9995, 0.014], ["N", 0.6706, 0.1667, 0.0136], ["N", 0.8307, 0.4968, 0.0135], ["N", 0.9984, 0.8308, 0.0146], ["N", 0.0031, 0.3296, 0.014], ["Ga", 0.1659, 0.6657, 0.0571], ["Ga", 0.3332, 0.9998, 0.0573], ["Ga", 0.1665, 0.1662, 0.0562], ["Ga", 0.3336, 0.4988, 0.0562], ["Ga", 0.5004, 0.8334, 0.0572], ["Ga", 0.5005, 0.3329, 0.056], ["Ga", 0.6664, 0.6656, 0.0565], ["Ga", 0.8341, 0.0007, 0.0564], ["Ga", 0.6683, 0.1676, 0.0562], ["Ga", 0.8326, 0.4998, 0.0561], ["Ga", 0.999, 0.833, 0.0567], ["Ga", 0.0007, 0.3326, 0.0563], ["N", 0.0, 0.5, 0.0705], ["N", 0.1667, 0.8333, 0.0705], ["N", 0.0, 0.0, 0.0705], ["N", 0.1667, 0.3333, 0.0705], ["N", 0.3333, 0.6667, 0.0705], ["N", 0.3333, 0.1667, 0.0705], ["N", 0.5, 0.5, 0.0705], ["N", 0.6667, 0.8333, 0.0705], ["N", 0.5, 0.0, 0.0705], ["N", 0.6667, 0.3333, 0.0705], ["N", 0.8333, 0.6667, 0.0705], ["N", 0.8333, 0.1667, 0.0705], ["Ga", 0.0, 0.5, 0.113], ["Ga", 0.1667, 0.8333, 0.113], ["Ga", 0.0, 0.0, 0.113], ["Ga", 0.1667, 0.3333, 0.113], ["Ga", 0.3333, 0.6667, 0.113], ["Ga", 0.3333, 0.1667, 0.113], ["Ga", 0.5, 0.5, 0.113], ["Ga", 0.6667, 0.8333, 0.113], ["Ga", 0.5, 0.0, 0.113], ["Ga", 0.6667, 0.3333, 0.113], ["Ga", 0.8333, 0.6667, 0.113], ["Ga", 0.8333, 0.1667, 0.113], ["N", 0.1667, 0.6667, 0.127], ["N", 0.3333, 1.0, 0.127], ["N", 0.1667, 0.1667, 0.127], ["N", 0.3333, 0.5, 0.127], ["N", 0.5, 0.8333, 0.127], ["N", 0.5, 0.3333, 0.127], ["N", 0.6667, 0.6667, 0.127], ["N", 0.8333, 1.0, 0.127], ["N", 0.6667, 0.1667, 0.127], ["N", 0.8333, 0.5, 0.127], ["N", 0.0, 0.8333, 0.127], ["N", 1.0, 0.3333, 0.127], ["Ga", 0.1667, 0.6667, 0.1696], ["Ga", 0.3333, 1.0, 0.1696], ["Ga", 0.1667, 0.1667, 0.1696], ["Ga", 0.3333, 0.5, 0.1696], ["Ga", 0.5, 0.8333, 0.1696], ["Ga", 0.5, 0.3333, 0.1696], ["Ga", 0.6667, 0.6667, 0.1696], ["Ga", 0.8333, 1.0, 0.1696], ["Ga", 0.6667, 0.1667, 0.1696], ["Ga", 0.8333, 0.5, 0.1696], ["Ga", 0.0, 0.8333, 0.1696], ["Ga", 1.0, 0.3333, 0.1696], ["N", 0.0, 0.5, 0.1835], ["N", 0.1667, 0.8333, 0.1835], ["N", 0.0, 0.0, 0.1835], ["N", 0.1667, 0.3333, 0.1835], ["N", 0.3333, 0.6667, 0.1835], ["N", 0.3333, 0.1667, 0.1835], ["N", 0.5, 0.5, 0.1835], ["N", 0.6667, 0.8333, 0.1835], ["N", 0.5, 0.0, 0.1835], ["N", 0.6667, 0.3333, 0.1835], ["N", 0.8333, 0.6667, 0.1835], ["N", 0.8333, 0.1667, 0.1835], ["Ga", 0.0, 0.5, 0.2261], ["Ga", 0.1667, 0.8333, 0.2261], ["Ga", 0.0, 0.0, 0.2261], ["Ga", 0.1667, 0.3333, 0.2261], ["Ga", 0.3333, 0.6667, 0.2261], ["Ga", 0.3333, 0.1667, 0.2261], ["Ga", 0.5, 0.5, 0.2261], ["Ga", 0.6667, 0.8333, 0.2261], ["Ga", 0.5, 0.0, 0.2261], ["Ga", 0.6667, 0.3333, 0.2261], ["Ga", 0.8333, 0.6667, 0.2261], ["Ga", 0.8333, 0.1667, 0.2261], ["N", 0.1667, 0.6667, 0.24], ["N", 0.3333, 1.0, 0.24], ["N", 0.1667, 0.1667, 0.24], ["N", 0.3333, 0.5, 0.24], ["N", 0.5, 0.8333, 0.24], ["N", 0.5, 0.3333, 0.24], ["N", 0.6667, 0.6667, 0.24], ["N", 0.8333, 1.0, 0.24], ["N", 0.6667, 0.1667, 0.24], ["N", 0.8333, 0.5, 0.24], ["N", 0.0, 0.8333, 0.24], ["N", 1.0, 0.3333, 0.24], ["H", 0.3333, 1.0, 0.2622], ["H", 0.1667, 0.1667, 0.2622], ["H", 0.3333, 0.5, 0.2622], ["H", 0.5, 0.8333, 0.2622], ["H", 0.6667, 0.6667, 0.2622], ["H", 0.6667, 0.1667, 0.2622], ["H", 0.8333, 0.5, 0.2622], ["H", 0.0, 0.8333, 0.2622], ["H", 1.0, 0.3333, 0.2622], ["O", 0.9938, 0.5036, 0.6509], ["Zn", 0.001, 0.3782, 0.7525], ["O", 0.3191, 0.1669, 0.6508], ["Hf", 0.8191, 0.05, 0.7913], ["O", 0.6356, 0.8245, 0.8594], ["O", 0.0128, 0.7021, 0.6978], ["O", 0.1835, 0.5395, 0.6973], ["O", 0.8919, 0.5491, 0.7567], ["Zn", 0.7982, 0.8219, 0.9396], ["O", 0.5559, 0.3543, 0.7638], ["O", 0.957, 0.2281, 0.8142], ["O", 0.1862, 0.3463, 0.8536], ["Hf", 0.1626, 0.4723, 0.8821], ["O", 0.0059, 0.9923, 0.959], ["Zn", 0.3472, 0.9877, 0.7326], ["Zn", 0.0872, 0.9515, 0.7684], ["O", 0.8413, 0.8147, 0.6963], ["Zn", 0.8403, 0.0121, 0.6664], ["O", 0.6784, 0.5461, 0.7081], ["O", 0.2802, 0.0242, 0.7704], ["O", 0.016, 0.8252, 0.9054], ["O", 0.1823, 0.8158, 0.8589], ["O", 0.1602, 0.8404, 0.6493], ["O", 0.151, 0.1208, 0.9094], ["O", 0.0153, 0.4992, 0.8599], ["Zn", 0.808, 0.4736, 0.6684], ["O", 0.1703, 0.3464, 0.6547], ["Zn", 0.3533, 0.0161, 0.6648], ["O", 0.9898, 0.4874, 0.9607], ["O", 0.3697, 0.8081, 0.7399], ["O", 0.7393, 0.8389, 0.7997], ["Hf", 0.5296, 0.6491, 0.8861], ["O", 0.6668, 0.322, 0.9567], ["O", 0.3408, 0.5123, 0.9054], ["O", 0.3303, 0.6878, 0.65], ["O", 0.4473, 0.1275, 0.8167], ["O", 0.7919, 0.0339, 0.7496], ["Zn", 0.312, 0.1741, 0.8813], ["Hf", 0.3393, 0.629, 0.7283], ["O", 0.3459, 0.8309, 0.8052], ["Hf", 0.8802, 0.7999, 0.8208], ["O", 0.6727, 0.6655, 0.9119], ["O", 0.29, 0.3032, 0.8019], ["Hf", 0.7406, 0.4107, 0.7811], ["Zn", 0.4863, 0.3378, 0.6673], ["Zn", 0.3443, 0.52, 0.9471], ["O", 0.6387, 0.3331, 0.6503], ["Zn", 0.398, 0.2141, 0.7858], ["O", 0.534, 0.505, 0.8589], ["Hf", 0.1472, 0.9594, 0.9357], ["Zn", 0.8946, 0.9763, 0.726], ["O", 0.5493, 0.0876, 0.7398], ["Zn", 0.2047, 0.2153, 0.6821], ["O", 0.4974, 0.9925, 0.6509], ["Hf", 0.3315, 0.8281, 0.8862], ["O", 0.6744, 0.8316, 0.649], ["O", 0.8435, 0.9972, 0.9079], ["Zn", 0.605, 0.6483, 0.7843], ["Hf", 0.7407, 0.1606, 0.7232], ["O", 0.4967, 0.0037, 0.9624], ["O", 0.6707, 0.1527, 0.9127], ["Zn", 0.6851, 0.492, 0.8417], ["O", 0.6182, 0.9899, 0.8036], ["Zn", 0.9814, 0.9702, 0.886], ["Zn", 0.8951, 0.3284, 0.8399], ["Zn", 0.508, 0.8456, 0.9485], ["O", 0.3271, 0.13, 0.96], ["Hf", 0.8556, 0.337, 0.9324], ["O", 0.5031, 0.5181, 0.6492], ["O", 0.856, 0.6695, 0.8541], ["Zn", 0.6931, 0.5253, 0.9359], ["Hf", 0.8696, 0.663, 0.7268], ["O", 0.6641, 0.8412, 0.9626], ["Hf", 0.2633, 0.9411, 0.8227], ["O", 0.7399, 0.3625, 0.8242], ["O", 0.9867, 0.981, 0.6486], ["O", 0.1577, 0.8208, 0.9623], ["O", 0.7066, 0.0097, 0.6949], ["Zn", 0.4792, 0.944, 0.7717], ["Hf", 0.6636, 0.6722, 0.6754], ["O", 0.5081, 0.8319, 0.9068], ["O", 0.0648, 0.8444, 0.8066], ["Zn", 0.1582, 0.6757, 0.6694], ["O", 0.0106, 0.3346, 0.9088], ["Hf", 0.1033, 0.1675, 0.8264], ["O", 0.9726, 0.258, 0.7178], ["O", 0.2272, 0.0973, 0.8458], ["O", 0.9465, 0.9774, 0.8456], ["O", 0.2468, 0.9743, 0.6994], ["O", 0.1885, 0.3236, 0.9582], ["Zn", 0.3061, 0.4604, 0.7808], ["Hf", 0.9816, 0.6454, 0.8824], ["Zn", 0.5333, 0.8643, 0.6727], ["O", 0.811, 0.2784, 0.7661], ["O", 0.0624, 0.0627, 0.7027], ["O", 0.8422, 0.4956, 0.909], ["O", 0.919, 0.8321, 0.7496], ["Hf", 0.0513, 0.8954, 0.6804], ["O", 0.8054, 0.6433, 0.6508], ["Hf", 0.4855, 0.7993, 0.828], ["O", 0.8261, 0.6773, 0.96], ["Zn", 0.0096, 0.1675, 0.9356], ["Zn", 0.3377, 0.2941, 0.939], ["O", 0.8839, 0.1947, 0.6504], ["Zn", 0.3385, 0.5278, 0.6673], ["Zn", 0.1496, 0.6545, 0.9473], ["O", 0.8645, 0.1926, 0.9592], ["O", 0.3305, 0.979, 0.9122], ["O", 0.4933, 0.6836, 0.6955], ["O", 0.4683, 0.5692, 0.7521], ["Zn", 0.5021, 0.4295, 0.7311], ["O", 0.1616, 0.6505, 0.905], ["O", 0.4544, 0.2713, 0.9089], ["Zn", 0.3742, 0.4423, 0.8353], ["O", 0.0122, 0.0553, 0.7898], ["O", 0.3471, 0.6666, 0.8613], ["Hf", 0.9982, 0.3523, 0.6797], ["O", 0.7319, 0.5904, 0.801], ["Zn", 0.6077, 0.1362, 0.8321], ["Hf", 0.5064, 0.147, 0.9334], ["O", 0.4411, 0.6131, 0.8096], ["O", 0.7585, 0.1486, 0.8562], ["O", 0.19, 0.4979, 0.7578], ["O", 0.3294, 0.6738, 0.9617], ["O", 0.8185, 0.344, 0.6972], ["O", 0.3797, 0.3563, 0.6988], ["O", 0.4793, 0.9523, 0.8576], ["Hf", 0.6896, 0.004, 0.8864], ["O", 0.4914, 0.4748, 0.9587]]}, "structure_after_r2scan": {"lattice_angstrom": [[9.567, 5.524, 0.0], [-9.567, 5.524, 0.0], [0.0, 0.0, 45.949]], "sites_fractional": [["Ga", 0.9989, 0.5021, 0.61], ["Ga", 0.164, 0.8348, 0.609], ["Ga", 0.9972, 0.998, 0.6089], ["Ga", 0.165, 0.3345, 0.6129], ["Ga", 0.3332, 0.6726, 0.6102], ["Ga", 0.3288, 0.1687, 0.61], ["Ga", 0.5004, 0.5038, 0.609], ["Ga", 0.6677, 0.8348, 0.6089], ["Ga", 0.5017, 0.0008, 0.6108], ["Ga", 0.6606, 0.3324, 0.6107], ["Ga", 0.8306, 0.6653, 0.611], ["Ga", 0.8388, 0.1735, 0.6114], ["N", 0.1649, 0.6684, 0.5962], ["N", 0.3339, 0.0029, 0.5968], ["N", 0.1629, 0.1691, 0.5969], ["N", 0.3306, 0.5015, 0.5974], ["N", 0.5014, 0.8355, 0.596], ["N", 0.4958, 0.3344, 0.5961], ["N", 0.6675, 0.6685, 0.5957], ["N", 0.8327, 0.0042, 0.5964], ["N", 0.669, 0.1689, 0.5976], ["N", 0.8306, 0.4989, 0.5969], ["N", 0.9961, 0.8307, 0.5958], ["N", 0.0036, 0.3384, 0.5967], ["Ga", 0.1663, 0.6666, 0.554], ["Ga", 0.3338, 0.0006, 0.5542], ["Ga", 0.1664, 0.1678, 0.5543], ["Ga", 0.3322, 0.4997, 0.5546], ["Ga", 0.5001, 0.8337, 0.5539], ["Ga", 0.4996, 0.3334, 0.5539], ["Ga", 0.6673, 0.6669, 0.5537], ["Ga", 0.8332, 0.001, 0.5541], ["Ga", 0.6674, 0.167, 0.5547], ["Ga", 0.833, 0.5, 0.5544], ["Ga", 0.9991, 0.8324, 0.5538], ["Ga", 0.001, 0.334, 0.5544], ["N", 0.0, 0.5, 0.5402], ["N", 0.1667, 0.8333, 0.5402], ["N", 0.0, 0.0, 0.5402], ["N", 0.1667, 0.3333, 0.5402], ["N", 0.3333, 0.6667, 0.5402], ["N", 0.3333, 0.1667, 0.5402], ["N", 0.5, 0.5, 0.5402], ["N", 0.6667, 0.8333, 0.5402], ["N", 0.5, 0.0, 0.5402], ["N", 0.6667, 0.3333, 0.5402], ["N", 0.8333, 0.6667, 0.5402], ["N", 0.8333, 0.1667, 0.5402], ["Ga", 0.0, 0.5, 0.4976], ["Ga", 0.1667, 0.8333, 0.4976], ["Ga", 0.0, 0.0, 0.4976], ["Ga", 0.1667, 0.3333, 0.4976], ["Ga", 0.3333, 0.6667, 0.4976], ["Ga", 0.3333, 0.1667, 0.4976], ["Ga", 0.5, 0.5, 0.4976], ["Ga", 0.6667, 0.8333, 0.4976], ["Ga", 0.5, 0.0, 0.4976], ["Ga", 0.6667, 0.3333, 0.4976], ["Ga", 0.8333, 0.6667, 0.4976], ["Ga", 0.8333, 0.1667, 0.4976], ["N", 0.1667, 0.6667, 0.4837], ["N", 0.3333, 1.0, 0.4837], ["N", 0.1667, 0.1667, 0.4837], ["N", 0.3333, 0.5, 0.4837], ["N", 0.5, 0.8333, 0.4837], ["N", 0.5, 0.3333, 0.4837], ["N", 0.6667, 0.6667, 0.4837], ["N", 0.8333, 1.0, 0.4837], ["N", 0.6667, 0.1667, 0.4837], ["N", 0.8333, 0.5, 0.4837], ["N", 0.0, 0.8333, 0.4837], ["N", 1.0, 0.3333, 0.4837], ["Ga", 0.1667, 0.6667, 0.4411], ["Ga", 0.3333, 1.0, 0.4411], ["Ga", 0.1667, 0.1667, 0.4411], ["Ga", 0.3333, 0.5, 0.4411], ["Ga", 0.5, 0.8333, 0.4411], ["Ga", 0.5, 0.3333, 0.4411], ["Ga", 0.6667, 0.6667, 0.4411], ["Ga", 0.8333, 1.0, 0.4411], ["Ga", 0.6667, 0.1667, 0.4411], ["Ga", 0.8333, 0.5, 0.4411], ["Ga", 0.0, 0.8333, 0.4411], ["Ga", 1.0, 0.3333, 0.4411], ["N", 0.0, 0.5, 0.4271], ["N", 0.1667, 0.8333, 0.4271], ["N", 0.0, 0.0, 0.4271], ["N", 0.1667, 0.3333, 0.4271], ["N", 0.3333, 0.6667, 0.4271], ["N", 0.3333, 0.1667, 0.4271], ["N", 0.5, 0.5, 0.4271], ["N", 0.6667, 0.8333, 0.4271], ["N", 0.5, 0.0, 0.4271], ["N", 0.6667, 0.3333, 0.4271], ["N", 0.8333, 0.6667, 0.4271], ["N", 0.8333, 0.1667, 0.4271], ["Ga", 0.0, 0.5, 0.3845], ["Ga", 0.1667, 0.8333, 0.3845], ["Ga", 0.0, 0.0, 0.3845], ["Ga", 0.1667, 0.3333, 0.3845], ["Ga", 0.3333, 0.6667, 0.3845], ["Ga", 0.3333, 0.1667, 0.3845], ["Ga", 0.5, 0.5, 0.3845], ["Ga", 0.6667, 0.8333, 0.3845], ["Ga", 0.5, 0.0, 0.3845], ["Ga", 0.6667, 0.3333, 0.3845], ["Ga", 0.8333, 0.6667, 0.3845], ["Ga", 0.8333, 0.1667, 0.3845], ["N", 0.1667, 0.6667, 0.3706], ["N", 0.3333, 1.0, 0.3706], ["N", 0.1667, 0.1667, 0.3706], ["N", 0.3333, 0.5, 0.3706], ["N", 0.5, 0.8333, 0.3706], ["N", 0.5, 0.3333, 0.3706], ["N", 0.6667, 0.6667, 0.3706], ["N", 0.8333, 1.0, 0.3706], ["N", 0.6667, 0.1667, 0.3706], ["N", 0.8333, 0.5, 0.3706], ["N", 0.0, 0.8333, 0.3706], ["N", 1.0, 0.3333, 0.3706], ["H", 0.3333, 1.0, 0.3484], ["H", 0.1667, 0.1667, 0.3484], ["H", 0.3333, 0.5, 0.3484], ["H", 0.5, 0.8333, 0.3484], ["H", 0.6667, 0.6667, 0.3484], ["H", 0.6667, 0.1667, 0.3484], ["H", 0.8333, 0.5, 0.3484], ["H", 0.0, 0.8333, 0.3484], ["H", 1.0, 0.3333, 0.3484], ["Ga", 0.9977, 0.4947, 0.0009], ["Ga", 0.1657, 0.8308, 0.0024], ["Ga", 0.0002, 0.9967, 0.9995], ["Ga", 0.1683, 0.3298, 0.9988], ["Ga", 0.334, 0.6674, 0.0027], ["Ga", 0.3333, 0.1606, 0.0006], ["Ga", 0.5027, 0.4972, 0.9994], ["Ga", 0.669, 0.8319, 0.0017], ["Ga", 0.5016, 0.0014, 0.0022], ["Ga", 0.669, 0.3324, 0.9986], ["Ga", 0.8341, 0.6664, 0.9992], ["Ga", 0.8374, 0.1665, 0.9982], ["N", 0.1644, 0.6628, 0.0147], ["N", 0.3331, 0.9969, 0.0153], ["N", 0.1678, 0.1639, 0.0135], ["N", 0.3348, 0.4981, 0.0134], ["N", 0.5013, 0.8339, 0.015], ["N", 0.5012, 0.329, 0.0132], ["N", 0.6657, 0.6629, 0.0145], ["N", 0.8373, 0.0017, 0.0138], ["N", 0.672, 0.1687, 0.0135], ["N", 0.8322, 0.4979, 0.0136], ["N", 0.9992, 0.8319, 0.0146], ["N", 0.0041, 0.3315, 0.0139], ["Ga", 0.1659, 0.6659, 0.057], ["Ga", 0.3333, 0.9999, 0.0572], ["Ga", 0.1665, 0.1662, 0.0561], ["Ga", 0.3335, 0.499, 0.0562], ["Ga", 0.5006, 0.8337, 0.0571], ["Ga", 0.5007, 0.3329, 0.056], ["Ga", 0.6665, 0.6658, 0.0565], ["Ga", 0.8345, 0.0011, 0.0562], ["Ga", 0.6685, 0.168, 0.0561], ["Ga", 0.8327, 0.4999, 0.0561], ["Ga", 0.9991, 0.8332, 0.0566], ["Ga", 0.0007, 0.3328, 0.0561], ["N", 0.0, 0.5, 0.0705], ["N", 0.1667, 0.8333, 0.0705], ["N", 0.0, 0.0, 0.0705], ["N", 0.1667, 0.3333, 0.0705], ["N", 0.3333, 0.6667, 0.0705], ["N", 0.3333, 0.1667, 0.0705], ["N", 0.5, 0.5, 0.0705], ["N", 0.6667, 0.8333, 0.0705], ["N", 0.5, 0.0, 0.0705], ["N", 0.6667, 0.3333, 0.0705], ["N", 0.8333, 0.6667, 0.0705], ["N", 0.8333, 0.1667, 0.0705], ["Ga", 0.0, 0.5, 0.113], ["Ga", 0.1667, 0.8333, 0.113], ["Ga", 0.0, 0.0, 0.113], ["Ga", 0.1667, 0.3333, 0.113], ["Ga", 0.3333, 0.6667, 0.113], ["Ga", 0.3333, 0.1667, 0.113], ["Ga", 0.5, 0.5, 0.113], ["Ga", 0.6667, 0.8333, 0.113], ["Ga", 0.5, 0.0, 0.113], ["Ga", 0.6667, 0.3333, 0.113], ["Ga", 0.8333, 0.6667, 0.113], ["Ga", 0.8333, 0.1667, 0.113], ["N", 0.1667, 0.6667, 0.127], ["N", 0.3333, 1.0, 0.127], ["N", 0.1667, 0.1667, 0.127], ["N", 0.3333, 0.5, 0.127], ["N", 0.5, 0.8333, 0.127], ["N", 0.5, 0.3333, 0.127], ["N", 0.6667, 0.6667, 0.127], ["N", 0.8333, 1.0, 0.127], ["N", 0.6667, 0.1667, 0.127], ["N", 0.8333, 0.5, 0.127], ["N", 0.0, 0.8333, 0.127], ["N", 1.0, 0.3333, 0.127], ["Ga", 0.1667, 0.6667, 0.1696], ["Ga", 0.3333, 1.0, 0.1696], ["Ga", 0.1667, 0.1667, 0.1696], ["Ga", 0.3333, 0.5, 0.1696], ["Ga", 0.5, 0.8333, 0.1696], ["Ga", 0.5, 0.3333, 0.1696], ["Ga", 0.6667, 0.6667, 0.1696], ["Ga", 0.8333, 1.0, 0.1696], ["Ga", 0.6667, 0.1667, 0.1696], ["Ga", 0.8333, 0.5, 0.1696], ["Ga", 0.0, 0.8333, 0.1696], ["Ga", 1.0, 0.3333, 0.1696], ["N", 0.0, 0.5, 0.1835], ["N", 0.1667, 0.8333, 0.1835], ["N", 0.0, 0.0, 0.1835], ["N", 0.1667, 0.3333, 0.1835], ["N", 0.3333, 0.6667, 0.1835], ["N", 0.3333, 0.1667, 0.1835], ["N", 0.5, 0.5, 0.1835], ["N", 0.6667, 0.8333, 0.1835], ["N", 0.5, 0.0, 0.1835], ["N", 0.6667, 0.3333, 0.1835], ["N", 0.8333, 0.6667, 0.1835], ["N", 0.8333, 0.1667, 0.1835], ["Ga", 0.0, 0.5, 0.2261], ["Ga", 0.1667, 0.8333, 0.2261], ["Ga", 0.0, 0.0, 0.2261], ["Ga", 0.1667, 0.3333, 0.2261], ["Ga", 0.3333, 0.6667, 0.2261], ["Ga", 0.3333, 0.1667, 0.2261], ["Ga", 0.5, 0.5, 0.2261], ["Ga", 0.6667, 0.8333, 0.2261], ["Ga", 0.5, 0.0, 0.2261], ["Ga", 0.6667, 0.3333, 0.2261], ["Ga", 0.8333, 0.6667, 0.2261], ["Ga", 0.8333, 0.1667, 0.2261], ["N", 0.1667, 0.6667, 0.24], ["N", 0.3333, 1.0, 0.24], ["N", 0.1667, 0.1667, 0.24], ["N", 0.3333, 0.5, 0.24], ["N", 0.5, 0.8333, 0.24], ["N", 0.5, 0.3333, 0.24], ["N", 0.6667, 0.6667, 0.24], ["N", 0.8333, 1.0, 0.24], ["N", 0.6667, 0.1667, 0.24], ["N", 0.8333, 0.5, 0.24], ["N", 0.0, 0.8333, 0.24], ["N", 1.0, 0.3333, 0.24], ["H", 0.3333, 1.0, 0.2622], ["H", 0.1667, 0.1667, 0.2622], ["H", 0.3333, 0.5, 0.2622], ["H", 0.5, 0.8333, 0.2622], ["H", 0.6667, 0.6667, 0.2622], ["H", 0.6667, 0.1667, 0.2622], ["H", 0.8333, 0.5, 0.2622], ["H", 0.0, 0.8333, 0.2622], ["H", 1.0, 0.3333, 0.2622], ["O", 0.995, 0.504, 0.651], ["Zn", 0.9965, 0.3987, 0.7517], ["O", 0.3201, 0.1684, 0.6505], ["Hf", 0.8198, 0.0688, 0.7905], ["O", 0.6446, 0.8334, 0.86], ["O", 0.0114, 0.6995, 0.6984], ["O", 0.1861, 0.5426, 0.6972], ["O", 0.8961, 0.5335, 0.7549], ["Zn", 0.8052, 0.8243, 0.94], ["O", 0.56, 0.3587, 0.7641], ["O", 0.9684, 0.2385, 0.8138], ["O", 0.192, 0.3492, 0.8539], ["Hf", 0.1701, 0.4798, 0.8816], ["O", 0.0079, 0.9917, 0.9586], ["Zn", 0.3529, 0.993, 0.7302], ["Zn", 0.0959, 0.9552, 0.7685], ["O", 0.8404, 0.811, 0.6981], ["Zn", 0.8459, 0.0152, 0.6676], ["O", 0.6797, 0.5441, 0.7083], ["O", 0.2886, 0.033, 0.7679], ["O", 0.023, 0.8308, 0.905], ["O", 0.1906, 0.8212, 0.8593], ["O", 0.1581, 0.8377, 0.6492], ["O", 0.16, 0.128, 0.9098], ["O", 0.0296, 0.5111, 0.8582], ["Zn", 0.8089, 0.4754, 0.6689], ["O", 0.1726, 0.3477, 0.6547], ["Zn", 0.3499, 0.0147, 0.664], ["O", 0.9926, 0.4923, 0.9606], ["O", 0.3705, 0.8159, 0.7392], ["O", 0.7257, 0.8458, 0.8015], ["Hf", 0.5353, 0.6554, 0.8858], ["O", 0.6693, 0.3288, 0.9565], ["O", 0.3469, 0.5172, 0.9054], ["O", 0.332, 0.6873, 0.6499], ["O", 0.4509, 0.1304, 0.8157], ["O", 0.795, 0.0338, 0.7489], ["Zn", 0.3191, 0.1839, 0.8809], ["Hf", 0.34, 0.6355, 0.7288], ["O", 0.3539, 0.8362, 0.8058], ["Hf", 0.8868, 0.8179, 0.8183], ["O", 0.6773, 0.6714, 0.912], ["O", 0.2884, 0.3055, 0.8009], ["Hf", 0.7413, 0.4096, 0.7815], ["Zn", 0.4875, 0.3376, 0.6676], ["Zn", 0.3433, 0.5218, 0.947], ["O", 0.6407, 0.3364, 0.6501], ["Zn", 0.399, 0.2183, 0.7856], ["O", 0.5421, 0.5151, 0.8579], ["Hf", 0.1547, 0.964, 0.9354], ["Zn", 0.8984, 0.9708, 0.7279], ["O", 0.553, 0.0943, 0.7391], ["Zn", 0.2064, 0.2134, 0.6827], ["O", 0.4945, 0.9905, 0.6507], ["Hf", 0.3422, 0.8335, 0.8861], ["O", 0.6771, 0.8322, 0.6495], ["O", 0.8529, 0.0085, 0.9081], ["Zn", 0.6074, 0.6535, 0.7836], ["Hf", 0.7435, 0.1609, 0.723], ["O", 0.5017, 0.0089, 0.9623], ["O", 0.6765, 0.1609, 0.9122], ["Zn", 0.698, 0.5108, 0.8405], ["O", 0.6222, 0.006, 0.8032], ["Zn", 0.9885, 0.9761, 0.8864], ["Zn", 0.9035, 0.3381, 0.8397], ["Zn", 0.5125, 0.849, 0.9487], ["O", 0.3308, 0.1339, 0.96], ["Hf", 0.8613, 0.3464, 0.9313], ["O", 0.506, 0.5189, 0.6496], ["O", 0.8697, 0.6852, 0.8517], ["Zn", 0.6782, 0.5251, 0.9377], ["Hf", 0.8703, 0.6585, 0.7277], ["O", 0.6671, 0.8403, 0.9626], ["Hf", 0.2685, 0.9437, 0.8237], ["O", 0.7447, 0.3711, 0.8246], ["O", 0.9842, 0.9754, 0.6482], ["O", 0.1606, 0.8248, 0.9623], ["O", 0.7052, 0.0121, 0.6943], ["Zn", 0.4742, 0.9576, 0.7724], ["Hf", 0.6638, 0.673, 0.6761], ["O", 0.5174, 0.841, 0.907], ["O", 0.0749, 0.853, 0.8067], ["Zn", 0.1603, 0.6759, 0.6694], ["O", 0.0164, 0.3427, 0.9081], ["Hf", 0.1065, 0.1718, 0.8264], ["O", 0.976, 0.2686, 0.7187], ["O", 0.2333, 0.1031, 0.8457], ["O", 0.9526, 0.9839, 0.8463], ["O", 0.2424, 0.9783, 0.6986], ["O", 0.1881, 0.3258, 0.9582], ["Zn", 0.3041, 0.4686, 0.7813], ["Hf", 0.9904, 0.6549, 0.8808], ["Zn", 0.5345, 0.8649, 0.6726], ["O", 0.8081, 0.267, 0.7687], ["O", 0.053, 0.0611, 0.7011], ["O", 0.8549, 0.501, 0.9068], ["O", 0.9238, 0.8267, 0.7514], ["Hf", 0.0467, 0.8908, 0.6801], ["O", 0.8101, 0.6487, 0.6513], ["Hf", 0.5037, 0.81, 0.8268], ["O", 0.8252, 0.6738, 0.9602], ["Zn", 0.0088, 0.171, 0.9354], ["Zn", 0.3335, 0.2933, 0.9383], ["O", 0.8879, 0.1956, 0.6506], ["Zn", 0.3403, 0.5283, 0.668], ["Zn", 0.1526, 0.6591, 0.9467], ["O", 0.8659, 0.1982, 0.9588], ["O", 0.3372, 0.984, 0.9122], ["O", 0.4944, 0.6847, 0.6957], ["O", 0.4672, 0.5726, 0.7519], ["Zn", 0.5015, 0.4317, 0.7314], ["O", 0.1699, 0.6574, 0.9046], ["O", 0.4601, 0.2782, 0.9091], ["Zn", 0.3785, 0.4453, 0.8349], ["O", 0.9985, 0.0401, 0.7918], ["O", 0.3589, 0.675, 0.8614], ["Hf", 0.0015, 0.3551, 0.6799], ["O", 0.7431, 0.6011, 0.7982], ["Zn", 0.6118, 0.146, 0.8333], ["Hf", 0.5121, 0.1523, 0.9332], ["O", 0.4437, 0.6161, 0.8095], ["O", 0.7673, 0.1567, 0.8558], ["O", 0.1896, 0.5081, 0.758], ["O", 0.3319, 0.6773, 0.9618], ["O", 0.8193, 0.3449, 0.697], ["O", 0.3802, 0.3545, 0.699], ["O", 0.4883, 0.9596, 0.8574], ["Hf", 0.6987, 0.013, 0.8863], ["O", 0.4891, 0.4749, 0.959]]}, "definitions": "The barrier for holes is the channel's valence edge less the insulator's, and that for electrons is the insulator's conduction edge less the channel's. By our own rule, the glass's valence edge passes over one filled level for every 20 anions, which in oxides usually puts it 0.2 to 0.7 eV under the highest, and with nitrogen can put it further. Its conduction edge passes over up to as many empty levels that are spread over fewer than ten atoms.", "run_times": ["r²SCAN and HSE06 on the channel's crystal (4 atoms): 11 s on 16 vCPUs (Intel Xeon).", "melt, quench and vibrations of the glass with PET-MAD, 6 runs (120 atoms): 1,424 to 3,411 s each on 4 vCPUs (AMD EPYC, Intel Xeon).", "r²SCAN relaxation of the glass in the DFT code, 6 runs (120 atoms): 256 to 557 s each on 16 vCPUs (AMD EPYC, Intel Xeon).", "levels of the glass in the DFT code, once with HSE06 and twice with dielectric-dependent PBE0, 6 runs (120 atoms): 662 to 1,218 s each on 16 vCPUs (AMD EPYC, Intel Xeon).", "melt and quench of the insulator on the channel with PET-MAD, 10 runs (297 atoms): 763 to 1,888 s each on 16 vCPUs (AMD EPYC, Intel Xeon).", "r²SCAN relaxation of the stack in the DFT code, 10 runs (387 atoms): 514 to 1,544 s each on 16 vCPUs (AMD EPYC, Intel Xeon)."]}